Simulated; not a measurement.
{"formula": "Be3Al2Si6O18", "space_group": "P6/mcc", "property": "the electronic and static permittivities, Born charges and optical vibrations at Γ", "method": {"name": "the dielectric response, starting from the crystal as relaxed in revPBE", "program": "our DFT code", "run_in": "revPBE", "as_run": ["Our DFT code calculated the response to a field and the vibrations at Γ by perturbation theory in revPBE, for the relaxed crystal."], "by_quantity": ["birefringence: revPBE, of the electrons alone, at long wavelengths; in size", "refractive index: revPBE, of the electrons alone, at long wavelengths"], "in_general": "Perturbation theory gives the electronic permittivity and, except in most magnets, the Born charges. Where it can't take the ground state's functional, another stands in. Harmonic vibrations give the ions' part. Against measurements, r²SCAN's electronic permittivity was typically 5% off (HSE06's 2%), at worst 31% high or 66% low, and the top frequency 3%. Across 120 crystals, r²SCAN's static permittivity was typically 4% off below 20, and 21% above. Our DFT code gives the electrons' response and force constants. A repeat uses VASP. Our own scripts take slopes where runs give only forces or Berry phases, impose symmetry and sum rules, find the modes, and apply Gonze and Lee's formulas."}, "notes": ["Our DFT code calculated the response to a field and the vibrations at Γ by perturbation theory in revPBE, for the relaxed crystal."], "structure": {"cell": {"a": 9.356, "c": 9.314}, "sites": [["Be", "6f", 0.5, 0, 0.25], ["Al", "4c", "1/3", "2/3", 0.25], ["Si", "12l", 0.1147, 0.3867, 0], ["O", "12l", 0.0738, 0.7652, 0], ["O", "24m", 0.1445, 0.4979, 0.1456]], "relaxed_in": "revPBE", "starting_structure": "a measured one from the Crystallography Open Database"}, "values": {"electronic_permittivity": 2.53, "static_permittivity": 5.7, "refractive_index": 1.59, "birefringence": 0.005, "lowest_optical_vibration_at_Γ_in_cm⁻¹": 131, "highest_vibration_at_Γ_without_the_longitudinal_shift_in_cm⁻¹": 1196, "highest_vibration_at_Γ_with_the_longitudinal_shift_in_cm⁻¹": 1230}, "notes_on_the_results": {"notes": ["Electronic permittivity ε∞, with the ions held: 2.53 in the plane of a and b and 2.52 along c, with a mean of 2.53. Well below the gap and above the vibrations, the mean gives a refractive index of 1.590, and the birefringence is 0.005, with the lower index for a field along c.", "Born charges in e, as means over directions: Be +1.90 (principal values +1.30, +2.15 and +2.23), Al +3.07, Si +3.37 (principal values +3.04, +3.11 and +3.97), O1 −1.80 (principal values −3.34, −1.03 and −1.02), O2 −1.78 (principal values −2.44, −1.81 and −1.07).", "Static permittivity, with the ions free and the cell held: 5.60 in the plane of a and b and 5.87 along c, with a mean of 5.69. Of the 3.16 that the ions add to the mean, 0.93 comes from the vibration at 457 cm⁻¹ (kinetic energy 62% O, 19% Al and 17% Si), 0.29 from that at 401 cm⁻¹ (68% O, 18% Be and 12% Si) and 0.28 from that at 860 cm⁻¹ (54% O and 45% Si). The lowest vibration that adds 0.1 or more is at 244 cm⁻¹ (65% O and 17% Al), and adds 0.13. The polar vibrations' mean frequency, weighted by what each adds and taken over inverse squares, is 469 cm⁻¹. That leaves out those under 244 cm⁻¹, which together add only 0.09.", "Optical vibrations at Γ, without the longitudinal shift, run from 131 to 1196 cm⁻¹, and number 171. The lowest one's kinetic energy is 80% O and 11% Al, and the highest one's 80% O and 16% Si. With the field that a long polar wave brings, the highest frequency in any direction is 1230 cm⁻¹, and that vibration's kinetic energy is 71% O and 27% Si."]}, "run_times": {"this_calculation": ["Our DFT code, revPBE DFPT Γ-point phonons, permittivity and Born charges with their ground state (58 atoms, 3×3×3 k-mesh): 6.7 min on 16 vCPUs (AMD EPYC)."]}}